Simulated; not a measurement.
{"material": "amorphous La₀.₆Al₀.₄O₁.₅ on Ge", "family": "amorphous insulators on silicon, germanium and other cubic channels", "design": {"channel": "Ge", "host": "La", "guest": "Al", "share": 0.4, "nitrogen": 0}, "what": "one cell of amorphous La₀.₆Al₀.₄O₁.₅", "formula": "Al16La24O60", "method": "Quenched from the melt with the learned potential PET-MAD, which also gave the vibrations, and relaxed with its cell in r²SCAN (our DFT code). The gap with vibrations is from one snapshot, so its difference from the gap at rest is noisy. A gap is at Γ. It passes over one filled level for every 20 anions, and up to as many empty ones that are spread over fewer than ten atoms. The optical permittivity is from r²SCAN in VASP.", "check_against_measurements": {"summary": "This method failed its check, against internal photoemission from one group on 12 channels and photoemission from seven groups on silicon. Between channels, a change in the insulator's conduction edge over the channel's valence edge was 0.68 eV off (root mean square), where 0.5 was allowed and predicting no change gives 0.70. A change of insulator was 0.69 eV off for electrons, against 0.64, and 0.87 for holes, against 0.92. Without silica, both were about twice as far off as predicting no change. Against internal photoemission, the conduction edges of insulators other than silica lay 0.5 eV too low on silicon, on average, and 0.5 eV too high on germanium. Barriers for holes were 0.7 eV too high on average, and Al₂O₃'s and HfO₂'s on silicon 0.9 to 2.3 eV too high. Nine of the alloy channels weren't compared, SiGe among them. The channel's gap, which the barrier for electrons subtracts, is unchecked, as are the density, the permittivity and the bonds.", "properties": {}}, "caveats": ["By our own rule, a cell is partly crystallised if its cations' strongest Bragg peak is over half a perfect crystal's. Glassy ones have 0.15 to 0.4 of it, and some lie between.", "The hybrid's gaps of these glasses can miss those of real films by about 2 eV either way. Silica's is 9.9 eV against a measured 8.9 (Afanas'ev and Stesmans, 2000)."], "quench_ps": 14.1, "partly_crystallised": false, "density_g_cm3": 5.048, "optical_permittivity_zz": 3.596, "gap_ev": {"r2scan": 4.144, "hse06": 5.16, "dielectric_dependent_pbe0": 6.144, "dielectric_dependent_pbe0_with_vibrations": 5.96}, "cations": {"Al": {"anions_around": 4.188, "median_bond_angstrom": 1.777}, "La": {"anions_around": 6.708, "median_bond_angstrom": 2.468}}, "largest_force_left_ev_angstrom": 0.054, "structure_from_learned_potential": {"lattice_angstrom": [[11.591, 0.0, 0.0], [0.0, 11.591, 0.0], [0.0, 0.0, 11.591]], "sites_fractional": [["O", 0.0872, 0.7854, 0.7721], ["Al", 0.705, 0.1796, 0.1394], ["La", 0.5435, 0.7268, 0.796], ["O", 0.0386, 0.9133, 0.3629], ["Al", 1.0, 0.7714, 0.317], ["O", 0.6506, 0.084, 0.2407], ["La", 0.3613, 0.5107, 0.8974], ["Al", 0.5884, 0.499, 0.6431], ["O", 0.3608, 0.0407, 0.3354], ["La", 0.186, 0.2214, 0.0798], ["La", 0.6906, 0.0488, 0.6241], ["O", 0.6654, 0.8498, 0.6935], ["O", 0.726, 0.5786, 0.3052], ["O", 0.7744, 0.4811, 0.9876], ["O", 0.7191, 0.2458, 0.5361], ["La", 0.9054, 0.3624, 0.0957], ["O", 0.4924, 0.4483, 0.2661], ["O", 0.0655, 0.2041, 0.9213], ["La", 0.0586, 0.6449, 0.6173], ["O", 0.0539, 0.2897, 0.2267], ["O", 0.6108, 0.1809, 0.7613], ["Al", 0.2435, 0.6572, 0.1746], ["O", 0.3533, 0.2341, 0.223], ["O", 0.3721, 0.9296, 0.5349], ["O", 0.8496, 0.1552, 0.1057], ["O", 0.3339, 0.0879, 0.0107], ["O", 0.4077, 0.9899, 0.8145], ["O", 0.7113, 0.3173, 0.2055], ["O", 0.5813, 0.0526, 0.458], ["La", 0.9854, 0.1164, 0.3046], ["La", 0.4392, 0.1946, 0.8615], ["La", 0.5994, 0.2749, 0.3964], ["O", 0.8666, 0.9998, 0.7338], ["O", 0.9273, 0.5269, 0.209], ["O", 0.8729, 0.7587, 0.611], ["O", 0.2857, 0.3593, 0.3771], ["La", 0.0566, 0.8747, 0.0764], ["O", 0.3691, 0.3923, 0.0659], ["Al", 0.3496, 0.9469, 0.9476], ["La", 0.0932, 0.3622, 0.8061], ["O", 0.6603, 0.7831, 0.4456], ["O", 0.8977, 0.9172, 0.9762], ["O", 0.5364, 0.4372, 0.5148], ["La", 0.8755, 0.8005, 0.8172], ["Al", 0.3524, 0.3999, 0.2269], ["O", 0.4642, 0.5332, 0.7229], ["La", 0.7228, 0.9103, 0.3172], ["La", 0.5567, 0.6228, 0.3729], ["Al", 0.0786, 0.5789, 0.9734], ["O", 0.1522, 0.812, 0.5419], ["La", 0.58, 0.4167, 0.0803], ["La", 0.2421, 0.875, 0.3808], ["O", 0.1675, 0.1494, 0.4109], ["Al", 0.7213, 0.7583, 0.5823], ["O", 0.1343, 0.7405, 0.2444], ["O", 0.2009, 0.5414, 0.523], ["La", 0.3287, 0.4051, 0.5802], ["La", 0.4651, 0.0608, 0.1619], ["O", 0.736, 0.6584, 0.8519], ["O", 0.3736, 0.727, 0.2114], ["O", 0.1561, 0.5767, 0.8363], ["O", 0.2144, 0.8798, 0.9356], ["La", 0.2588, 0.9137, 0.6955], ["Al", 0.6716, 0.3083, 0.8148], ["O", 0.8181, 0.9838, 0.466], ["O", 0.3987, 0.1974, 0.4917], ["Al", 0.435, 0.0483, 0.4709], ["O", 0.9271, 0.5011, 0.7552], ["La", 0.8945, 0.1058, 0.905], ["Al", 0.795, 0.5161, 0.8344], ["La", 0.106, 0.4508, 0.3568], ["Al", 0.303, 0.2018, 0.3664], ["Al", 0.1125, 0.1795, 0.5509], ["Al", 0.4859, 0.7476, 0.1058], ["O", 0.2446, 0.5152, 0.2212], ["O", 0.8176, 0.2844, 0.8496], ["O", 0.6133, 0.761, 0.1886], ["O", 0.4516, 0.8811, 0.0386], ["Al", 0.8668, 0.5514, 0.3476], ["O", 0.6408, 0.633, 0.6073], ["O", 0.2004, 0.6651, 0.0258], ["La", 0.7919, 0.6628, 0.1024], ["O", 0.9045, 0.4373, 0.4389], ["O", 0.9662, 0.678, 0.9866], ["O", 0.1435, 0.0668, 0.6449], ["O", 0.5843, 0.188, 0.0449], ["Al", 0.2003, 0.7339, 0.8697], ["O", 0.1215, 0.3216, 0.6022], ["O", 0.074, 0.4329, 0.0027], ["O", 0.9654, 0.1644, 0.5158], ["O", 0.9667, 0.655, 0.4056], ["La", 0.9782, 0.9476, 0.5703], ["O", 0.8916, 0.8011, 0.2153], ["O", 0.1036, 0.0524, 0.1545], ["La", 0.8745, 0.3344, 0.5983], ["O", 0.3392, 0.7304, 0.8086], ["O", 0.2975, 0.3422, 0.7939], ["O", 0.5503, 0.3662, 0.8895], ["O", 0.7008, 0.4351, 0.7272], ["O", 0.504, 0.6351, 0.0024]]}, "structure_after_r2scan": {"lattice_angstrom": [[11.537, 0.294, 0.016], [0.294, 11.456, -0.221], [0.016, -0.221, 11.773]], "sites_fractional": [["O", 0.0924, 0.7757, 0.7565], ["Al", 0.7164, 0.1723, 0.1501], ["La", 0.5438, 0.7736, 0.8287], ["O", 0.0329, 0.924, 0.363], ["Al", 0.9996, 0.7814, 0.3134], ["O", 0.6497, 0.0965, 0.2563], ["La", 0.368, 0.5056, 0.8963], ["Al", 0.5699, 0.5201, 0.6441], ["O", 0.3859, 0.0352, 0.3239], ["La", 0.1849, 0.2146, 0.0784], ["La", 0.702, 0.0704, 0.631], ["O", 0.6647, 0.876, 0.7117], ["O", 0.7248, 0.5901, 0.2864], ["O", 0.7814, 0.4687, 0.9787], ["O", 0.7248, 0.2545, 0.5191], ["La", 0.9121, 0.3637, 0.1042], ["O", 0.4968, 0.4423, 0.2662], ["O", 0.0294, 0.2178, 0.9393], ["La", 0.0463, 0.6423, 0.5998], ["O", 0.0606, 0.2905, 0.2318], ["O", 0.556, 0.211, 0.7126], ["Al", 0.2505, 0.6594, 0.1777], ["O", 0.3585, 0.2259, 0.2123], ["O", 0.3708, 0.9294, 0.5202], ["O", 0.8649, 0.1479, 0.1268], ["O", 0.3331, 0.0811, 0.0062], ["O", 0.4104, 0.9622, 0.8157], ["O", 0.714, 0.3188, 0.2024], ["O", 0.5917, 0.0275, 0.4734], ["La", 0.9867, 0.1208, 0.3066], ["La", 0.4395, 0.1903, 0.8668], ["La", 0.5978, 0.2862, 0.3871], ["O", 0.8792, 0.9965, 0.7425], ["O", 0.9356, 0.5325, 0.2133], ["O", 0.8543, 0.7443, 0.6233], ["O", 0.2908, 0.3554, 0.3683], ["La", 0.0499, 0.8799, 0.0777], ["O", 0.3841, 0.3871, 0.0654], ["Al", 0.3361, 0.9386, 0.9433], ["La", 0.089, 0.362, 0.8156], ["O", 0.6563, 0.7656, 0.4618], ["O", 0.8909, 0.926, 0.9756], ["O", 0.5539, 0.4722, 0.5015], ["La", 0.8823, 0.801, 0.8192], ["Al", 0.3594, 0.3937, 0.2212], ["O", 0.4395, 0.4886, 0.7077], ["La", 0.7125, 0.91, 0.3424], ["La", 0.5486, 0.6242, 0.367], ["Al", 0.0899, 0.581, 0.9869], ["O", 0.1558, 0.8035, 0.5261], ["La", 0.5886, 0.4229, 0.0781], ["La", 0.2379, 0.8971, 0.3693], ["O", 0.1845, 0.1381, 0.4105], ["Al", 0.701, 0.7648, 0.6042], ["O", 0.1356, 0.746, 0.2438], ["O", 0.1872, 0.5227, 0.5238], ["La", 0.3244, 0.3853, 0.5786], ["La", 0.482, 0.0486, 0.1484], ["O", 0.7392, 0.6716, 0.8753], ["O", 0.3789, 0.7279, 0.2198], ["O", 0.158, 0.5713, 0.847], ["O", 0.2012, 0.8767, 0.9301], ["La", 0.2686, 0.8888, 0.6777], ["Al", 0.6449, 0.3161, 0.7764], ["O", 0.821, 0.9818, 0.4804], ["O", 0.4111, 0.1972, 0.4773], ["Al", 0.4458, 0.0424, 0.4655], ["O", 0.9184, 0.4913, 0.7598], ["La", 0.8656, 0.113, 0.909], ["Al", 0.7861, 0.5233, 0.8369], ["La", 0.1097, 0.4593, 0.3465], ["Al", 0.3131, 0.1958, 0.355], ["Al", 0.1234, 0.1687, 0.5496], ["Al", 0.4863, 0.7485, 0.1129], ["O", 0.2534, 0.5171, 0.2214], ["O", 0.7816, 0.2409, 0.7729], ["O", 0.6105, 0.7958, 0.1839], ["O", 0.4418, 0.8669, 0.0282], ["Al", 0.8634, 0.5659, 0.3457], ["O", 0.5995, 0.6662, 0.6565], ["O", 0.2122, 0.6643, 0.0318], ["La", 0.7919, 0.6757, 0.0997], ["O", 0.906, 0.4596, 0.444], ["O", 0.9747, 0.6858, 0.9925], ["O", 0.1527, 0.0496, 0.6343], ["O", 0.6189, 0.1549, 0.0345], ["Al", 0.1985, 0.7281, 0.8624], ["O", 0.1353, 0.3053, 0.618], ["O", 0.081, 0.4354, 0.0149], ["O", 0.9757, 0.1648, 0.5134], ["O", 0.9588, 0.674, 0.4025], ["La", 0.9834, 0.9437, 0.5747], ["O", 0.8892, 0.8116, 0.2143], ["O", 0.1221, 0.0462, 0.1655], ["La", 0.8743, 0.3405, 0.5934], ["O", 0.3442, 0.7184, 0.8138], ["O", 0.289, 0.3241, 0.8273], ["O", 0.5534, 0.3594, 0.8918], ["O", 0.6866, 0.4552, 0.7282], ["O", 0.5183, 0.6252, 0.0219]]}, "run_times": ["r²SCAN and HSE06 on the channel's crystal in our DFT code (8 atoms): 44 s on 16 vCPUs (Intel Xeon).", "melt, quench and vibrations of the glass with PET-MAD, 6 runs (100 atoms): 806 to 864 s each on 4 vCPUs (Intel Xeon).", "r²SCAN relaxation of the glass in our DFT code, 6 runs (100 atoms): 93 to 363 s each on 16 vCPUs (AMD EPYC, Intel Xeon).", "levels of the glass in our DFT code, once with HSE06 and twice with dielectric-dependent PBE0, 6 runs (100 atoms): 216 to 385 s each on 16 vCPUs (AMD EPYC).", "melt and quench of the insulator on the channel with PET-MAD, 10 runs (229 atoms): 502 to 1,513 s each on 16 vCPUs (AMD EPYC, Intel Xeon).", "r²SCAN relaxation of the stack in our DFT code, 10 runs (229 atoms): 319 to 1,309 s each on 16 vCPUs (AMD EPYC, Intel Xeon)."]}